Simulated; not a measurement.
{"formula": "Ba3SrPd8", "space_group": "R3m", "property": "Bader charges", "method": {"name": "r²SCAN, with Bader's analysis of the density", "program": "our DFT code", "known_error": "In our tests on over 100 crystals, our DFT code's and VASP's mean charges of an element differed by 0.01 e in the median, and by about 0.3 e at most, in perchlorates, where our DFT code's match a calculation with all the electrons."}, "notes": ["A Bader charge is not an oxidation state: in a salt it's usually smaller, and in an alloy it also counts how the atoms share the space.", "Our own script averages the atoms' charges, and gives any maximum of the density on a bond between two like atoms of a non-metal or metalloid to those atoms.", "Electrons between the atoms, as in an electride, count as an atom's unless the density has a maximum there."], "values": {"mean_charges_e": {"Ba": 1.16, "Sr": 1.35, "Pd": -0.6}, "mean_basin_volumes_Å3": {"Ba": 23.1, "Sr": 17.8, "Pd": 20.8}}, "structure": {"cell": {"a": 5.639, "c": 27.646}, "sites": [["Ba", "3a", 0, 0, 0], ["Ba", "3a", 0, 0, 0.125], ["Ba", "3a", 0, 0, 0.5004], ["Sr", "3a", 0, 0, 0.6254], ["Pd", "3a", 0, 0, 0.3124], ["Pd", "3a", 0, 0, 0.8128], ["Pd", "9b", 0.1665, 0.8335, 0.8971], ["Pd", "9b", 0.1673, 0.8327, 0.395]], "relaxed_in": "r²SCAN", "starting_structure": "a calculated one from the Alexandria database"}, "ground_state": {"method": "r²SCAN", "program": "our DFT code", "energy_above_hull_meV_per_atom": 7, "magnetic_order": "none"}, "run_times": {"this_property": ["Our DFT code, r²SCAN single point with Bader charges (12 atoms, 392 k-points): 39 s on 4 vCPUs (AMD EPYC)."]}}